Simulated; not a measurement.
{"formula": "BiFeO3", "space_group": "R-3", "property": "effective masses", "method": {"name": "r²SCAN+U without spin–orbit coupling or phonons, as the bare bands' conductivity masses, averaged over each edge's carriers at 300 K", "program": "The DFT code and BoltzTraP2 26.3.1"}, "notes": ["A carrier's mass is the harmonic mean over directions.", "The distance to the next band is the least at one k-point, among the states within 0.1 eV of the edge.", "The masses are averaged over magnetic domains.", "Spin–orbit coupling on its heavy atoms can change the masses markedly.", "The moments are held in their order, which a real crystal may have lost at 300 K. Another order, even of nearly the same energy, can halve or double a heavy mass.", "These masses can depend strongly on the U, and with the same U two codes differed by a quarter in one of our tests. Real carriers in such a crystal may hop as small polarons, which are left out.", "The remaining notes are on the crystal's structure and ground state.", "In our tests on oxides, the gap in r²SCAN with a U missed measured ones by 0.5 eV on average, and was about as often too wide as too narrow.", "r²SCAN+U can choose the wrong magnetic order, or give one to a crystal that really has none."], "caution": "Some of these results are doubtful; see the notes after them.", "values": {"electron_mass_mₑ": 4.1, "electron_masses_by_direction_mₑ": {"in the ab plane": 3.8, "along c": 4.9}, "electron_density_of_states_mass_mₑ": 7.0, "effective_density_of_conduction_states_at_300_K_per_cm3": 4.7e+20, "distance_to_the_next_conduction_band_of_its_spin_eV": 0.02, "hole_mass_mₑ": 5.1, "hole_masses_by_direction_mₑ": {"in the ab plane": 4.8, "along c": 5.6}, "hole_density_of_states_mass_mₑ": 5.8, "effective_density_of_valence_states_at_300_K_per_cm3": 3.5e+20, "distance_to_the_next_valence_band_of_its_spin_eV": 0.08}, "structure": {"cell": {"a": 5.206, "c": 19.946}, "sites": [["Bi", "6c", 0, 0, 0.1047], ["Fe", "6c", 0, 0, 0.3337], ["O", "18f", 0.0007, 0.3541, 0.9444]], "relaxed_in": "r²SCAN+U (U = 2.5 eV on Fe)", "starting_structure": "a calculated one from the Open Quantum Materials Database"}, "ground_state": {"method": "r²SCAN+U", "program": "dft", "energy_above_hull_meV_per_atom": 72, "magnetic_order": "antiferromagnetic"}, "notes_on_the_results": {"notes": ["The magnetic cell is twice as large as the crystal's primitive cell. That folds the bands, so the next band can be the same one, brought from another wavevector.", "The remaining notes are on the crystal's structure and ground state.", "The crystal's relaxation moved far from the starting structure.", "Another structure of this formula, a measured one (COD 2102909) in space group R3c, lies 69 meV per atom below the crystal."], "on_the_method": {"known_error": "We have no test on magnets or on bands as narrow as its electrons' and holes', whose masses depend strongly on the functional and the U, and whose real carriers often hop as small polarons."}}, "run_times": {"this_property": ["r²SCAN+U single point with band energies, 6 runs (20 atoms, 144 k-points, spin-polarised): from 18 s (bands at 2 k-points) to 90 s (bands at 320 k-points) on 16 vCPUs (AMD EPYC), summing to 5.9 min.", "BoltzTraP2, band interpolation and Boltzmann transport (20 atoms, 18 bands, 551 irreducible k-points): 13 s on 4 vCPUs (AMD EPYC).", "Together these used 95 vCPU-minutes."]}}